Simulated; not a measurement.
{"formula": "Mg3(SO4)2(OH)2", "space_group": "P4_32_12", "property": "refractive index and optical absorption", "method": {"name": "r²SCAN by independent particles, moved to HSE06's gap, without excitons, local fields, phonons or spin–orbit coupling", "program": "dft", "known_error": "In our tests on 54 crystals with direct gaps over 1.2 eV, it missed the refractive index measured below the gap by 3% on average, while Abbe numbers were about a quarter too high, and absorption near the edge was often only half the measured."}, "notes": ["The onsets share the error of HSE06's gap. In our tests on 19 crystals other than halides to which it gave over 6 eV, HSE06 missed the measured gap, mostly an edge of absorption, by 0.65 eV on average, and was usually too narrow.", "The remaining notes are on the crystal's structure and ground state.", "The gap in r²SCAN is typically 20 to 30% too narrow, by our tests."], "caution": "The crystal's structure or ground state is in some doubt; see the notes after the results.", "values": {"refractive_index_at_long_wavelengths": 1.56, "electronic_permittivity": 2.44, "refractive_index_at_589_nm": 1.57, "refractive_index_at_589_nm_by_polarisation": {"across c": 1.58, "along c": 1.56}, "birefringence_at_long_wavelengths": 0.015, "birefringence_at_589_nm": 0.015, "abbe_number": 90, "onset_of_direct_absorption_at_1_per_μm_eV": 8.58, "onset_above_band_gap_eV": 0.81, "onset_of_direct_absorption_at_10_per_μm_eV": 9.67, "direct_absorption_at_589_nm_per_μm": 0, "efficiency_of_an_ideal_solar_cell_0.5_μm_thick_by_direct_absorption_percent": 0.0}, "structure": {"cell": {"a": 7.457, "c": 12.91}, "sites": [["Mg", "4a", 0.1236, 0.1236, 0], ["Mg", "8b", 0.1018, 0.3564, 0.7563], ["H", "8b", 0.1023, 0.821, 0.3592], ["S", "8b", 0.0023, 0.7494, 0.8726], ["O", "8b", 0.0115, 0.7426, 0.3876], ["O", "8b", 0.1082, 0.1388, 0.3052], ["O", "8b", 0.1108, 0.3579, 0.4413], ["O", "8b", 0.118, 0.6276, 0.8101], ["O", "8b", 0.1243, 0.8666, 0.9336]], "relaxed_in": "r²SCAN", "starting_structure": "a measured one from the Crystallography Open Database"}, "ground_state": {"method": "r²SCAN", "program": "dft", "energy_above_hull_meV_per_atom": 0, "magnetic_order": "none"}, "notes_on_the_results": {"notes": ["Every transition is moved up by 1.21 eV, which makes the least direct gap 7.84 eV, as in HSE06. The band gap in HSE06 is 7.77 eV, and without phonons nothing is absorbed between the two.", "The transition across r²SCAN's least direct gap, at Γ, is forbidden or nearly so: its Kane energy 2|p|²/m is under 0.01 eV. The first transition at that point whose mean Kane energy is 1 eV or more lies 0.77 eV higher.", "Direct absorption that is under 1 per μm, but can still matter in a thick piece, begins at the least direct gap of 7.84 eV.", "The polarisations' onsets lie close together: their spread, from where one reaches 1 per μm to where all do, is 0.04 eV.", "Up to 15 eV, the mean ε₂, smoothed by 0.1 eV, has peaks of 3.6 at 12.0 eV and 2.8 at 14.1 eV.", "The remaining notes are on the crystal's structure and ground state.", "Learned potentials relaxed some other structures of this formula and put them higher, and DFT didn't calculate them, so one may still be lower."]}, "run_times": {"this_property": ["HSE06 single point with band energies (68 atoms, 8 k-points, bands at 3 k-points): 59 s on 16 vCPUs (AMD EPYC).", "r²SCAN single point with independent-particle optics (68 atoms, 36 k-points, 18-point k-mesh for the optics, 399 bands, k·p interpolation between the k-points): 71 s on 16 vCPUs (AMD EPYC).", "r²SCAN single point with independent-particle optics (68 atoms, 36 k-points, 1 k-point for the optics, 131 empty bands): 42 s on 16 vCPUs (AMD EPYC).", "Together these used 46 vCPU-minutes."]}}